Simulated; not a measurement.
{"formula": "Pd2OCl2", "space_group": "I4_1/amd", "property": "infrared spectrum", "method": {"name": "r²SCAN, from the harmonic vibrations at Γ and the Born charges", "program": "dft", "known_error": "In our tests of r²SCAN on 200 measured infrared and Raman lines of 41 crystals, half of the frequencies were within 1.6% and nine in ten within 7%, soft ones worst, but no intensity was compared with a measurement."}, "notes": ["Only a few kinds of bond are examined in naming a mode's motion, so it may also stretch others.", "The lines are at their harmonic, transverse frequencies. Stability away from Γ wasn't calculated. Intensities are areas, averaged over directions and for a mole of the formula as it's written. A relative one has the largest as 100, and is null where symmetry forbids the line. Brackets give the direction of the field that is absorbed. Only the main shares of the kinetic energy are given."], "caution": "The crystal's structure or ground state is in some doubt; see the notes after the results.", "values": {"infrared_active_lines": 8, "strongest_line_cm-1": 601, "its_intensity_km_per_mol": 210, "total_intensity_km_per_mol": 562, "highest_polar_longitudinal_frequency_cm-1": 647, "lines": [{"frequency_cm-1": 92, "symmetry": "Eu (⊥ c)", "relative_intensity": 2, "raman_active": false, "kinetic_energy": "Cl 65%, Pd 34%"}, {"frequency_cm-1": 97, "symmetry": "Eg", "relative_intensity": null, "raman_active": true, "kinetic_energy": "Cl 100%"}, {"frequency_cm-1": 102, "symmetry": "B1u", "relative_intensity": null, "raman_active": false, "kinetic_energy": "Pd 100%"}, {"frequency_cm-1": 117, "symmetry": "Eu (⊥ c)", "relative_intensity": 0, "raman_active": false, "kinetic_energy": "Pd 54%, Cl 46%"}, {"frequency_cm-1": 138, "symmetry": "B2u", "relative_intensity": null, "raman_active": false, "kinetic_energy": "Pd 53%, Cl 47%"}, {"frequency_cm-1": 152, "symmetry": "A1u", "relative_intensity": null, "raman_active": false, "kinetic_energy": "Pd 100%"}, {"frequency_cm-1": 185, "symmetry": "Eu (⊥ c)", "relative_intensity": 31, "raman_active": false, "kinetic_energy": "Pd 89%"}, {"frequency_cm-1": 191, "symmetry": "A2u (∥ c)", "relative_intensity": 32, "raman_active": false, "kinetic_energy": "Pd 73%, Cl 24%"}, {"frequency_cm-1": 245, "symmetry": "Eg", "relative_intensity": null, "raman_active": true, "kinetic_energy": "Cl 99%"}, {"frequency_cm-1": 259, "symmetry": "B2u", "relative_intensity": null, "raman_active": false, "kinetic_energy": "Pd 98%"}, {"frequency_cm-1": 270, "symmetry": "B1g", "relative_intensity": null, "raman_active": true, "kinetic_energy": "Cl 99%"}, {"frequency_cm-1": 272, "symmetry": "A1g", "relative_intensity": null, "raman_active": true, "kinetic_energy": "Cl 100%"}, {"frequency_cm-1": 291, "symmetry": "Eu (⊥ c)", "relative_intensity": 68, "raman_active": false, "kinetic_energy": "Cl 56%, Pd 43%"}, {"frequency_cm-1": 328, "symmetry": "A2u (∥ c)", "relative_intensity": 5, "raman_active": false, "kinetic_energy": "Cl 52%, Pd 48%"}, {"frequency_cm-1": 338, "symmetry": "B2u", "relative_intensity": null, "raman_active": false, "kinetic_energy": "Cl 51%, Pd 49%"}, {"frequency_cm-1": 501, "symmetry": "Eg", "relative_intensity": null, "raman_active": true, "kinetic_energy": "O 99%", "motion": "stretches Pd–O"}, {"frequency_cm-1": 562, "symmetry": "B1g", "relative_intensity": null, "raman_active": true, "kinetic_energy": "O 99%", "motion": "stretches Pd–O"}, {"frequency_cm-1": 601, "symmetry": "Eu (⊥ c)", "relative_intensity": 100, "raman_active": false, "kinetic_energy": "O 91%", "motion": "stretches Pd–O"}, {"frequency_cm-1": 643, "symmetry": "A2u (∥ c)", "relative_intensity": 28, "raman_active": false, "kinetic_energy": "O 92%", "motion": "stretches Pd–O"}]}, "structure": {"origin_choice": 2, "cell": {"a": 6.368, "c": 9.879}, "sites": [["Pd", "8c", 0, 0, 0], ["O", "4a", 0, 0.75, 0.125], ["Cl", "8e", 0, 0.25, 0.1735]], "relaxed_in": "r²SCAN", "starting_structure": "a calculated one from the Materials Project"}, "ground_state": {"method": "r²SCAN", "program": "dft", "energy_above_hull_meV_per_atom": 26, "magnetic_order": "none"}, "notes_on_the_results": {"notes": ["By symmetry, the optical modes are A1g + 2B1g + 3Eg, seen in Raman spectra alone; 3A2u + 5Eu, seen in infrared spectra alone; and A1u + B1u + 3B2u, seen in neither.", "The Born charges, as means over directions and each element's atoms, are 1.31 for Pd, −0.95 for O and −0.83 for Cl. A line's dipole needn't follow from the mean Born charges, since their principal values run from −0.33 to 3.29 for Pd and from −1.48 to −0.16 for Cl.", "The remaining notes are on the crystal's structure and ground state.", "In our tests on compounds of Rh, Ir, Pd, Pt or Au with oxygen or a halogen, so narrow a gap in r²SCAN was typically 45 to 65% narrower than HSE06's, which may itself be too wide."]}, "run_times": {"this_property": ["r²SCAN DFPT Γ-point phonons, permittivity and Born charges with their ground state (10 atoms, 5×5×5 k-mesh, further k-points of its own for the field's response): 34 s on 16 vCPUs (AMD EPYC)."]}}